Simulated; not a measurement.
{"formula": "Hf3NbO", "space_group": "Pm-3m", "property": "pair of antisites", "of": {"defect": "Hf and Nb on each other's sites", "charge": 0}, "method": {"name": "r²SCAN supercell, relaxed in a fixed cell", "program": "dft", "known_error": "It wasn't checked against measurement; in our tests larger cells changed it by up to 0.52 eV, and may change it by more where the two atoms aren't neighbours or leave their sites."}, "notes": ["Two nearby atoms of unlike elements, from among Hf and Nb, were exchanged in a supercell of 50 atoms that repeats every 9.9 Å, and all atoms were relaxed in the fixed cell.", "The values leave out spin–orbit coupling."], "values": {"energy_to_exchange_two_nearby_atoms_eV": 0.59}, "structure": {"cell": {"a": 4.442}, "sites": [["Hf", "3c", 0, 0.5, 0.5], ["Nb", "1a", 0, 0, 0], ["O", "1b", 0.5, 0.5, 0.5]], "relaxed_in": "r²SCAN", "starting_structure": "a calculated one from the Alexandria database"}, "ground_state": {"method": "r²SCAN", "program": "dft", "energy_above_hull_meV_per_atom": 87, "magnetic_order": "none"}, "notes_on_the_results": {"notes": ["The pair is Hf–Nb (3.14 Å), whose exchange takes 0.59 eV.", "The mean distance to the atoms that were nearest to each site goes from 2.22 to 2.23 Å with Nb on Hf's site (2 O) and from 3.14 to 3.15 Å with Hf on Nb's site (1 Nb and 11 Hf).", "A learned potential (PET-OMat) gave DFT its first guess, and found no other low minimum by pushing the atoms around this pair, leaving aside any in which it goes back."]}, "run_times": {"this_property": ["The learned potential PET-OMat, relaxations of a supercell with an antisite pair (50 atoms, 1 defect position): 28 s on 16 vCPUs (AMD EPYC).", "r²SCAN relaxation in a fixed cell (50 atoms, 3×3×3 k-mesh, 4 steps): 84 s on 16 vCPUs (Intel Xeon).", "r²SCAN relaxation in a fixed cell (50 atoms, 3×3×3 k-mesh, 4 steps): 6 s on one H100 GPU.", "r²SCAN single point, 3 runs: from 18 s (5 atoms, 270 k-points) to 10 min (50 atoms, 3×3×3 k-mesh, spin-polarised) on 4 vCPUs (Intel Xeon 6975P-C), summing to 11 min.", "r²SCAN single point, 2 runs (50 atoms): 3.0 min (3×3×3 k-mesh, spin-polarised) and 3.8 min (180 k-points) on 16 vCPUs (AMD EPYC).", "Together these used 3.1 vCPU-hours and 6 s of an H100.", "Its runs, timed or not, include those on the perfect crystal."]}}